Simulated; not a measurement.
{"formula": "La4Ag3O4S4", "space_group": "I-42m", "property": "plasma frequency and Fermi velocity", "method": {"name": "r²SCAN", "program": "The DFT code and BoltzTraP2 26.3.1", "known_error": "In our tests on 28 metals, its plasma frequencies missed the measured ones by 13% in the median and were mostly too high, most of all in the magnets Fe and FeSn, at 1.7 and 2.6 times the measured."}, "notes": ["BoltzTraP2 interpolated the bands from 180 irreducible k-points. The sums over the Fermi surface are at 300 K, without spin–orbit coupling. The plasma frequency is Drude's, unscreened. All electrons are taken to have one mean free path λ, which isn't calculated. Correlations that make electrons heavier are left out."], "values": {"plasma_frequency_eV": 1.35, "rms_fermi_velocity_1e5_m_per_s": 1.88, "resistivity_times_mean_free_path_1e-16_ohm_m2": 52.8, "lowest_plasma_frequency_eV": 0.68, "highest_plasma_frequency_eV": 1.58, "resistivity_times_mean_free_path_along_best_axis_1e-16_ohm_m2": 38.7, "resistivity_times_mean_free_path_along_worst_axis_1e-16_ohm_m2": 199}, "structure": {"cell": {"a": 5.722, "c": 17.874}, "sites": [["Ag", "2a", 0, 0, 0], ["Ag", "4c", 0, 0.5, 0], ["La", "8i", 0.2488, 0.2488, 0.1806], ["O", "4d", 0, 0.5, 0.25], ["O", "4e", 0, 0, 0.251], ["S", "8i", 0.2495, 0.2495, 0.4083]], "relaxed_in": "r²SCAN", "starting_structure": "a calculated one, made by putting other elements into a structure from the Materials Project or the Crystallography Open Database and relaxing it with the learned potential PET-OMat"}, "ground_state": {"method": "r²SCAN", "program": "dft", "energy_above_hull_meV_per_atom": 51, "magnetic_order": "none"}, "notes_on_the_results": {"notes": ["The plasma frequency is 1.58 eV in the ab plane and 0.68 along c, with a root mean square of 1.35. On their own k-mesh, these sums have 0.38 states per eV and atom at the Fermi level.", "The resistivity times λ is 38.7 × 10⁻¹⁶ Ω m² in the ab plane and 199 along c, with a harmonic mean of 52.8."]}, "run_times": {"this_property": ["r²SCAN single point with band energies (15 atoms, 147 k-points, bands at 30 k-points): 36 s on 4 vCPUs (AMD EPYC).", "r²SCAN single point with band energies, 4 runs (15 atoms, 147 k-points): from 11 s (bands at 87 k-points) to 58 s (bands at 320 k-points) on 16 vCPUs (AMD EPYC), summing to 2.7 min.", "BoltzTraP2, band interpolation and Boltzmann transport, 3 runs (15 atoms): from 2 s (5 bands, 30 irreducible k-points) to 3 s (6 bands, 180 irreducible k-points) on 4 vCPUs (AMD EPYC), summing to 7 s.", "Together these used 47 vCPU-minutes."]}}